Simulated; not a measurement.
{"formula": "CdTe", "space_group": "F-43m", "property": "a dopant's or impurity's charge states, levels and formation energy", "of": {"defect": "interstitial P"}, "series": ["Guests between the atoms in CdTe (F-43m)", "P between the atoms in different crystals"], "results": {"r²SCAN+rVV10": {"method": {"name": "r²SCAN+rVV10 supercell at one k-point, searched from several starting structures in PBEsol, corrected for its size, and set against HSE06's band edges, with the energies of the states that are stable or nearly so from a larger supercell of 128 atoms at four k-points", "program": "VASP 6.6.1 for the supercells and the alignment of the band edges, and our DFT code for the host's permittivities, gap in HSE06 and competing phases, with our own scripts for the search, the relaxations and the size correction", "known_error": "As it's run here, against 10 measured levels of interstitials (all in Si or Ge), this method was 0.08 eV off on average, or 7% of the gap (18% at worst), where guessing mid-gap is 27% off. Any that it didn't find in the gap (2) count as at its edge. That passed our mark. The tests of the method as it's run here weren't blind: the calculation, and our rules for which values count, were refined after results on those cases had been seen, though nothing was fitted to them. Formation energies were checked only for 8 interstitial 3d metals in Si, and were 0.43 eV (16%) from measured ones on average, and mostly too low.", "formation_energies": "They are VASP's, all lowered by 0.07 eV, which is our DFT code's difference from it on single points at a charge of +1, each with its own elements. That is because VASP's PAW files here are lighter."}, "values": {"host_band_gap_in_HSE06_eV": 1.57, "stable_charges": [2, 1, 0, -1], "transition_levels": [{"charges": "+2/+1", "above_valence_band_eV": 0.03, "below_conduction_band_eV": 1.55}, {"charges": "+1/0", "above_valence_band_eV": 0.85, "below_conduction_band_eV": 0.72}, {"charges": "0/-1", "above_valence_band_eV": 1.11, "below_conduction_band_eV": 0.46}], "formation_energy_with_fermi_level_at_valence_band_top_eV": {"+3": 1.8, "+2": 1.75, "+1": 1.78, "0": 2.63, "-1": 3.74}, "formation_energy_with_fermi_level_in_mid_gap_eV": 2.56, "growth_for_these_energies": {"favours_the_defect": "most", "chemical_potentials_from_elements_at_0_K_eV": {"P": 0.0}, "in_equilibrium_with": ["elemental P"]}, "unpaired_electrons": {"+2": 1, "+1": 0, "0": 1, "-1": 0}, "capture_of_a_carrier": {"charge_before": 0, "captures": "hole", "zero_phonon_line_eV": 0.85, "relaxation_energy_eV": null, "mean_phonon_energy_meV": null, "huang_rhys_factor": null, "classical_barrier_to_nonradiative_capture_eV": null, "emission_peak_if_radiative_eV": null, "emission_width_at_300_K_eV": null}}, "bader_charges": {"method": "Bader's partition of r²SCAN+rVV10's density in our DFT code, on VASP's structures and spins, in units of e. They are usually much smaller than formal charges.", "by_the_cell's_charge": {"+2": {"guest": -0.12, "nearest_neighbours": [{"element": "Cd", "count": 3, "mean_charge": 0.62, "in_the_perfect_crystal": 0.61}, {"element": "Te", "count": 3, "mean_charge": -0.39, "in_the_perfect_crystal": -0.61}]}, "+1": {"guest": -0.31, "nearest_neighbours": [{"element": "Cd", "count": 1, "mean_charge": 0.57, "in_the_perfect_crystal": 0.61}, {"element": "Te", "count": 2, "mean_charge": -0.33, "in_the_perfect_crystal": -0.61}]}, "0": {"guest": -0.58, "nearest_neighbours": [{"element": "Cd", "count": 3, "mean_charge": 0.63, "in_the_perfect_crystal": 0.61}, {"element": "Te", "count": 1, "mean_charge": -0.19, "in_the_perfect_crystal": -0.61}]}, "−1": {"guest": -0.68, "nearest_neighbours": [{"element": "Cd", "count": 3, "mean_charge": 0.63, "in_the_perfect_crystal": 0.61}, {"element": "Te", "count": 1, "mean_charge": -0.44, "in_the_perfect_crystal": -0.61}]}}}, "second_code": {"method": "Our DFT code repeated the stable states in r²SCAN+rVV10 as single points on VASP's structures and spins, with its own PAW files and its own energies of the elements. It then searched each for a lower electronic state, with the spin free and the atoms held. The structures, the band edges, any change in a larger supercell and any hydrogen-like estimate are taken from the first calculation, so those aren't checked.", "levels_above_valence_band": {"(+2/+1)": {"VASP_eV": 0.03, "dft_eV": 0.03, "difference_as_percent_of_the_gap": 0.2}, "(+1/0)": {"VASP_eV": 0.85, "dft_eV": 0.87, "difference_as_percent_of_the_gap": 1.3}, "(0/−1)": {"VASP_eV": 1.11, "dft_eV": 1.1, "difference_as_percent_of_the_gap": -0.6}}, "formation_energy_from_the_elements_in_mid_gap": {"VASP_eV": 2.63, "dft_eV": 2.56, "difference_as_percent": -2.5}, "search_by_charge": {"+2": "It found no state more than 0.05 eV lower.", "+1": "It found no state more than 0.05 eV lower.", "0": "It found no state more than 0.05 eV lower.", "−1": "It found no state more than 0.05 eV lower."}}, "g0w0": {"method": "Our DFT code ran G₀W₀ from r²SCAN, without spin–orbit coupling, on the host's own cell, with a k-mesh of 4×4×4, and on the defect's closed shells, with the supercell's 54 sites and one k-point. A closed shell's quasiparticle gives the level with the atoms held, and our own code corrects that for the cell's size, taking its charge as a point. VASP's energy of the relaxation that follows is added where an electron leaves, and subtracted where one arrives. A level that takes several electrons at once is the mean of its steps. These levels weren't converged in the cell's size or checked against measurements, and a d or f level can depend strongly on the functional from which G₀W₀ starts.", "host's_gap_eV": 1.75, "levels": {"(+2/+1)": {"r²SCAN+rVV10's_level_as_percent_of_HSE06's_gap": 2, "G₀W₀'s_level_above_its_valence_band_eV": 0.1, "as_percent_of_its_gap": 6, "steps": [{"from_charge": 1, "to_charge": 2, "G₀W₀'s_level_with_the_atoms_held_eV": -0.14, "r²SCAN+rVV10's_relaxation_energy_eV": 0.31, "doubt": "Relaxed from its copy nearest the initial structure, the final state lies 0.18 eV higher in this supercell, so the relaxation energy is unsure by at least that difference.", "change_in_a_larger_supercell_eV": -0.06}]}, "(+1/0)": {"r²SCAN+rVV10's_level_as_percent_of_HSE06's_gap": 54, "G₀W₀'s_level_above_its_valence_band_eV": 1.08, "as_percent_of_its_gap": 62, "steps": [{"from_charge": 1, "to_charge": 0, "G₀W₀'s_level_with_the_atoms_held_eV": 2.06, "r²SCAN+rVV10's_relaxation_energy_eV": 1.09, "change_in_a_larger_supercell_eV": 0.11}]}, "(0/−1)": {"r²SCAN+rVV10's_level_as_percent_of_HSE06's_gap": 71, "G₀W₀'s_level_above_its_valence_band_eV": 1.28, "as_percent_of_its_gap": 73, "steps": [{"from_charge": -1, "to_charge": 0, "G₀W₀'s_level_with_the_atoms_held_eV": 1.05, "r²SCAN+rVV10's_relaxation_energy_eV": 0.27, "change_in_a_larger_supercell_eV": -0.03}]}}}}, "HSE06": {"method": {"name": "HSE06 supercell at one k-point, with the atoms relaxed from where r²SCAN+rVV10 left them after a search in PBEsol, and corrected for its size, with r²SCAN+rVV10's changes of energy in a larger supercell of 128 atoms at four k-points", "program": "Our DFT code, after the semilocal runs in VASP 6.6.1, with our own scripts for the search, the relaxations and the size correction", "known_error": "As it's run here, against 9 measured levels of interstitials (all in Si or Ge), this method was 0.13 eV off on average, or 12% of the gap (28% at worst), where guessing mid-gap is 26% off. Any that it didn't find in the gap (2) count as at its edge. That missed our pass mark, since it lacked over a fifth of the levels. It gave no value for 1 more. The tests of the method as it's run here weren't blind: the calculation, and our rules for which values count, were refined after results on those cases had been seen, though nothing was fitted to them."}, "values": {"host_band_gap_eV": 1.57, "stable_charges": [3, 1, 0, -1], "further_charges_may_be_stable": true, "transition_levels": [{"charges": "+3/+1", "above_valence_band_eV": 0.0, "below_conduction_band_eV": 1.57}, {"charges": "+1/0", "above_valence_band_eV": 0.91, "below_conduction_band_eV": 0.66}, {"charges": "0/-1", "above_valence_band_eV": 1.1, "below_conduction_band_eV": 0.48}], "capture_of_a_carrier": {"charge_before": 0, "captures": "hole", "zero_phonon_line_eV": 0.91, "relaxation_energy_eV": 0.83, "mean_phonon_energy_meV": null, "huang_rhys_factor": null, "classical_barrier_to_nonradiative_capture_eV": null, "emission_peak_if_radiative_eV": null, "emission_width_at_300_K_eV": null}}}, "DD-RSH-CAM": {"method": {"name": "DD-RSH-CAM supercell at one k-point, with the atoms relaxed from where r²SCAN+rVV10 left them after a search in PBEsol, and corrected for its size, with r²SCAN+rVV10's changes of energy in a larger supercell of 128 atoms at four k-points", "program": "Our DFT code, after the semilocal runs in VASP 6.6.1, with our own scripts for the search, the relaxations and the size correction", "known_error": "As it's run here, against 9 measured levels of interstitials (all in Si or Ge), this method was 0.23 eV off on average, or 20% of the gap (54% at worst), and mostly too high, where guessing mid-gap is 26% off. Any that it didn't find in the gap (2) count as at its edge. That missed our pass mark, since it lacked over a fifth of the levels. It gave no value for 1 more. The tests of the method as it's run here weren't blind: the calculation, and our rules for which values count, were refined after results on those cases had been seen, though nothing was fitted to them."}, "values": {"host_band_gap_eV": 1.96, "stable_charges": [3, 1, 0, -1], "further_charges_may_be_stable": true, "transition_levels": [{"charges": "+3/+1", "above_valence_band_eV": 0.17, "below_conduction_band_eV": 1.79}, {"charges": "+1/0", "above_valence_band_eV": 1.11, "below_conduction_band_eV": 0.85}, {"charges": "0/-1", "above_valence_band_eV": 1.28, "below_conduction_band_eV": 0.68}], "capture_of_a_carrier": {"charge_before": 0, "captures": "hole", "zero_phonon_line_eV": 1.11, "relaxation_energy_eV": 0.89, "mean_phonon_energy_meV": null, "huang_rhys_factor": null, "classical_barrier_to_nonradiative_capture_eV": null, "emission_peak_if_radiative_eV": null, "emission_width_at_300_K_eV": null}}}}, "agreement": "The functionals r²SCAN+rVV10, HSE06 and DD-RSH-CAM agree that this defect can turn positive (a donor level) or negative (an acceptor level), but not on its charges: in r²SCAN+rVV10 it is stable at a charge of +2, +1, 0 and −1; in HSE06 and DD-RSH-CAM at +3, +1, 0 and −1. A level counts here however deep it is, and needn't dope the crystal. Further charges may be stable in HSE06 and DD-RSH-CAM. Of the levels that can be compared, (+3/+1) differs most: HSE06 and DD-RSH-CAM put it 0% and 9% of the way up their gaps, and differ by 9% of the gap. These results aren't independent: the hybrids start from r²SCAN+rVV10's structures and spins, or from each other's, and try no other charge, and r²SCAN+rVV10 takes HSE06's band edges.", "formation_energy_from_the_elements_in_mid_gap": {"about": "The guest comes from its element at 0 K, and any atom that it replaces returns to its own, so no compound limits their chemical potentials. The Fermi level is in the middle of HSE06's gap, and each method has its own lowest charge there. The elements have r²SCAN's structures and magnetic orders in each method, but for weak moments and moves worth under 0.05 eV, and any change that r²SCAN found in a larger supercell is added in each. Unless it's noted otherwise, the r²SCAN and rev-vdW-DF2 values are VASP's, shifted by our DFT code's difference from it on single points in r²SCAN. The HSE06 value comes from the same code and supercells as its levels, with no dispersion forces. The rev-vdW-DF2 value comes from single points in VASP on r²SCAN's structures and spins, at each charge within 0.5 eV of the lowest in r²SCAN. HSE06's and rev-vdW-DF2's formation energies haven't been checked against measurements.", "r²SCAN+rVV10": {"program": "VASP, shifted towards our DFT code", "charge": 1, "energy_eV": 2.56}, "HSE06": {"program": "our DFT code", "charge": 1, "energy_eV": 2.74, "by_charge_with_fermi_level_at_valence_band_top_eV": {"+3": 1.94, "+1": 1.95, "0": 2.86, "−1": 3.96}}, "rev-vdW-DF2": {"program": "VASP, shifted towards our DFT code", "charge": 1, "energy_eV": 2.38}, "agreement": {"on_the_sign": "they agree", "spread_eV": 0.36, "spread_as_percent_of_the_mean_size": 14}}, "explaining_quantities": {"about": "These are for the first supercell, and the charges that came out stable, except those whose energy is only an estimate. Each functional relaxes from the last one's structure, and stops once it's predicted to gain under 8 meV more (16 in r²SCAN, after its first step), so distances may be a few hundredths of an Å off its own minimum, or still the last one's. One k-point can split bonds that should be equal, by as much as 6% for a soft centre in a narrow gap, and so a splitting of that size doesn't show a real distortion. A guest's move off its site may be false too. Orbitals are Kohn–Sham ones at the supercell's one k-point, which misses the band edges, and count from that functional's own valence-band top with no correction for the cell's charge, so they aren't transition levels. The nearest atoms needn't all be bonded.", "host_band_edges_on_r²SCAN+rVV10's_structure_with_the_mean_potentials_aligned": {"r²SCAN+rVV10": {"valence_band_top_eV": 0.0, "conduction_band_bottom_eV": 1.17}, "HSE06": {"valence_band_top_eV": -0.25, "conduction_band_bottom_eV": 1.32}}, "host_static_permittivity_in_r²SCAN_principal_values": [10.4, 10.4, 10.4], "r²SCAN+rVV10": {"moments_and_shares": "within VASP's atomic spheres", "by_charge": {"+2": {"no_atom_moved_in_this_functional": true, "nearest_atoms_Å": {"Te": [2.64, 2.67, 2.68], "Cd": [2.98, 2.98, 3.0]}, "largest_move_of_a_host_atom_Å": 0.33, "the_cell's_moment_μB": 1, "moment_on_the_guest_μB": 0.27, "highest_filled_orbital": {"eV": -0.13, "percent_on_the_guest": 0}, "lowest_empty_orbital": {"eV": 0.56, "percent_on_the_guest": 43}}, "+1": {"nearest_atoms_Å": {"Cd": [2.47, 3.43], "Te": [2.54, 2.57]}, "largest_move_of_a_host_atom_Å": 1.1, "the_cell's_moment_μB": 0, "highest_filled_orbital": {"eV": 0.1, "percent_on_the_guest": 27}, "lowest_empty_orbital": {"eV": 1.55, "percent_on_the_guest": 28}}, "0": {"nearest_atoms_Å": {"Te": [2.47], "Cd": [2.5, 2.65, 2.68]}, "largest_move_of_a_host_atom_Å": 1.5, "the_cell's_moment_μB": 1, "moment_on_the_guest_μB": 0.15, "highest_filled_orbital": {"eV": 0.25, "percent_on_the_guest": 19}, "lowest_empty_orbital": {"eV": 0.79, "percent_on_the_guest": 22}}, "-1": {"nearest_atoms_Å": {"Cd": [2.46, 2.55, 2.56], "Te": [2.59]}, "largest_move_of_a_host_atom_Å": 1.63, "the_cell's_moment_μB": 0, "highest_filled_orbital": {"eV": 0.75, "percent_on_the_guest": 17}, "lowest_empty_orbital": {"eV": 2.16, "percent_on_the_guest": 0}}}}, "HSE06": {"moments_and_shares": "Hirshfeld's and Voronoi's, in our DFT code", "by_charge": {"+3": {"nearest_atoms_Å": {"Te": [2.55, 2.58, 2.76, 2.76]}, "largest_move_of_a_host_atom_Å": 0.4, "the_cell's_moment_μB": 0, "highest_filled_orbital": {"eV": -0.19, "percent_on_the_guest": 0}, "lowest_empty_orbital": {"eV": 1.53, "percent_on_the_guest": 34}}, "+1": {"nearest_atoms_Å": {"Cd": [2.47, 3.44], "Te": [2.52, 2.55]}, "largest_move_of_a_host_atom_Å": 1.11, "the_cell's_moment_μB": 0, "highest_filled_orbital": {"eV": 0.06, "percent_on_the_guest": 28}, "lowest_empty_orbital": {"eV": 2.08, "percent_on_the_guest": 25}}, "0": {"nearest_atoms_Å": {"Te": [2.45], "Cd": [2.51, 2.65, 2.69]}, "largest_move_of_a_host_atom_Å": 1.53, "the_cell's_moment_μB": 1, "moment_on_the_guest_μB": 0.27, "highest_filled_orbital": {"eV": 0.26, "percent_on_the_guest": 22}, "lowest_empty_orbital": {"eV": 1.25, "percent_on_the_guest": 25}}, "-1": {"nearest_atoms_Å": {"Cd": [2.46, 2.55, 2.55], "Te": [2.55]}, "largest_move_of_a_host_atom_Å": 1.66, "the_cell's_moment_μB": 0, "highest_filled_orbital": {"eV": 0.77, "percent_on_the_guest": 18}, "lowest_empty_orbital": {"eV": 2.6, "percent_on_the_guest": 1}}}}, "DD-RSH-CAM": {"moments_and_shares": "Hirshfeld's and Voronoi's, in our DFT code", "by_charge": {"+3": {"nearest_atoms_Å": {"Te": [2.54, 2.57, 2.75, 2.75]}, "largest_move_of_a_host_atom_Å": 0.37, "the_cell's_moment_μB": 0, "highest_filled_orbital": {"eV": -0.2, "percent_on_the_guest": 0}, "lowest_empty_orbital": {"eV": 1.82, "percent_on_the_guest": 34}}, "+1": {"nearest_atoms_Å": {"Cd": [2.48, 3.44], "Te": [2.51, 2.54]}, "largest_move_of_a_host_atom_Å": 1.11, "the_cell's_moment_μB": 0, "highest_filled_orbital": {"eV": 0.09, "percent_on_the_guest": 29}, "lowest_empty_orbital": {"eV": 2.41, "percent_on_the_guest": 26}}, "0": {"nearest_atoms_Å": {"Te": [2.45], "Cd": [2.52, 2.66, 2.69]}, "largest_move_of_a_host_atom_Å": 1.52, "the_cell's_moment_μB": 1, "moment_on_the_guest_μB": 0.29, "highest_filled_orbital": {"eV": 0.32, "percent_on_the_guest": 22}, "lowest_empty_orbital": {"eV": 1.55, "percent_on_the_guest": 25}}, "-1": {"nearest_atoms_Å": {"Cd": [2.47, 2.55, 2.56], "Te": [2.55]}, "largest_move_of_a_host_atom_Å": 1.65, "the_cell's_moment_μB": 0, "highest_filled_orbital": {"eV": 0.82, "percent_on_the_guest": 19}, "lowest_empty_orbital": {"eV": 2.99, "percent_on_the_guest": 1}}}}}, "structure": {"host": {"relaxed_in": "r²SCAN+rVV10", "relaxed_by": "our DFT code", "cell": {"a": 6.517}, "sites": [["Cd", "4a", 0, 0, 0], ["Te", "4c", 0.25, 0.25, 0.25]], "starting_structure": "a measured one from the Crystallography Open Database"}, "defect_in_r²SCAN+rVV10": {"supercell_vectors_Å": [[9.775, 0.0, -9.775], [0.0, 9.775, -9.775], [9.775, 9.775, 0.0]], "the_16_nearest_atoms_from_the_guest_by_charge_Å": {"+2": [["Te", 0.65, -2.48, 0.65], ["Te", 0.71, 0.68, -2.48], ["Te", -2.49, 0.69, 0.71], ["Cd", 2.66, -0.93, -0.97], ["Cd", -0.98, -0.93, 2.66], ["Cd", -0.97, 2.67, -0.96], ["Cd", 2.31, 2.3, 2.32], ["Te", 0.74, 4.02, 0.75], ["Te", 4.04, 0.73, 0.76], ["Te", 0.75, 0.73, 4.05], ["Cd", -0.94, -0.93, -4.18], ["Cd", -4.18, -0.93, -0.94], ["Cd", -0.98, -4.18, -0.97], ["Te", -2.57, -2.54, -2.57], ["Cd", 2.43, -4.19, 2.44], ["Te", 4.02, -2.63, -2.63]], "+1": [["Cd", 2.23, 0.83, 0.65], ["Te", -0.87, -0.65, 2.3], ["Te", -0.63, 2.35, -0.84], ["Cd", -2.35, -2.43, 0.61], ["Cd", 1.15, -2.17, -2.46], ["Cd", -2.27, 0.87, -2.65], ["Te", 3.35, -0.87, -1.25], ["Te", -0.48, -3.88, -0.92], ["Te", -3.89, -0.75, -1.02], ["Te", -0.49, -0.68, -4.19], ["Cd", 1.05, -2.25, 3.82], ["Te", 2.98, 2.69, 2.44], ["Cd", -2.24, 1.22, 3.98], ["Cd", -2.14, 4.13, 0.83], ["Cd", 1.18, 4.03, -2.53], ["Te", 2.72, -3.86, 2.21]], "0": [["Te", -1.78, 0.21, 1.7], ["Cd", 0.79, 2.23, -0.84], ["Cd", 1.03, -1.2, 2.12], ["Cd", -2.17, -1.18, -1.04], ["Te", 2.45, 0.44, -2.46], ["Te", -0.65, -2.9, -2.65], ["Te", 2.65, -2.92, 0.62], ["Cd", 4.2, -1.17, -0.98], ["Cd", 0.96, -1.16, -4.21], ["Cd", -2.67, 2.65, 2.6], ["Te", 2.52, 3.77, 0.72], ["Te", -0.75, 3.78, -2.56], ["Te", 2.53, 0.44, 3.87], ["Cd", 0.95, -4.49, -0.97], ["Te", -3.91, 0.45, -2.56], ["Te", -0.63, -2.76, 3.9]], "-1": [["Cd", 0.72, 2.25, -0.69], ["Cd", 1.07, -1.09, 2.04], ["Cd", -2.08, -1.09, -1.02], ["Te", -1.82, 0.13, 1.84], ["Te", 2.37, 0.38, -2.36], ["Te", -0.68, -2.99, -2.63], ["Te", 2.66, -3.0, 0.67], ["Cd", 0.95, -1.25, -4.15], ["Cd", 4.18, -1.25, -0.95], ["Cd", -2.6, 2.58, 2.58], ["Te", -0.74, 3.75, -2.54], ["Te", 2.56, 3.76, 0.76], ["Te", -3.91, 0.41, -2.56], ["Te", 2.56, 0.41, 3.91], ["Cd", 0.96, -4.53, -0.95], ["Te", -0.55, -2.81, 3.88]]}}}, "notes": {"on all the methods": ["Charges from +3 to −3 were calculated, in a supercell of 54 atoms whose images lie 13.8 Å apart. There, at one mean-value k-point, away from Γ, VASP relaxed 174 defect structures with PBEsol, and then, with r²SCAN+rVV10, the best at each charge that the defect held. A relaxation stops, often at its first step in the second functional, once it is predicted to gain under 4 meV more in the first or 8 meV in the second (16 after its first step), and that gain is counted. One that runs out of steps may have up to 50 meV left. The size correction (after Kumagai and Oba) uses a static permittivity of 10.4. Of the structures in PBEsol, 120 began from random places, at charges of +3, +2, +1, 0 and −1. An earlier best structure at each such charge was also relaxed further in PBEsol, towards a tolerance of 0.2 meV. Where PBEsol left other forms near the best there, the lowest few were relaxed in r²SCAN+rVV10 too. Last, eleven in PBEsol began from the best structure of a nearby charge. That stage, with its finds carried to nearby charges, lowered the first supercell's own state by 0.15 eV at +1. Since the first supercell's size can decide between close structures, five more of them, at charges of +3, +2, +1 and −1, were relaxed in r²SCAN+rVV10 in a larger one too. No clearly lower state came of that.", "Only its likeliest places and some random ones were calculated, so a lower one may have been missed.", "A guest that takes a host atom's site, and leaves that atom between the others, can count as this defect too, but the search often misses such forms. The values aren't compared with those of the two as separate defects, which may cost less.", "Only the nearest neighbours are listed, so longer bonds may be left out.", "Every value leaves out spin–orbit coupling, which in r²SCAN+rVV10 narrows the host's gap by 0.26 eV (22%).", "The host was relaxed with its symmetry kept. On a coarser k-mesh that both codes took, VASP's gap with the supercell's PAW files differs from our DFT code's in HSE06 by −0.092 eV (−5.8%), and in DD-RSH-CAM by −0.060 eV (−3.1%). The conduction-band bottom is set by our DFT code's gap, so depths below it from VASP's cells would change by as much against VASP's own.", "DD-RSH-CAM's share of exact exchange comes from the electronic permittivity in r²SCAN, and wasn't made self-consistent. Fitted to the screening in the random-phase approximation on r²SCAN's bands, its inverse range is 1.14 Å⁻¹.", "The search can still miss a lower structure. In 91 settled defects of a random sample, twelve further random starting structures at each charge that they held lowered the least energy at some Fermi level by over 0.1 eV in 11, in r²SCAN's first supercell. The median of those falls was 0.4 eV (17% of the gap), and the largest 1.9 eV. Counting unstable charges too, 27 of 424 states fell by over 0.1 eV. This record's search had one more round than was tested there, and how often that still misses a structure wasn't measured.", "At a charge of +1, the search's last stage replaced its earlier state, for a gain of under 0.5 eV. That earlier state could still be the lower in a larger supercell or a hybrid.", "To scale any error here, 0.1 eV is 6.3% of this crystal's gap in HSE06. The tests and other runs of ours that the methods' notes cite mostly used earlier builds of the programs."], "on r²SCAN+rVV10": ["Aligned by the mean electrostatic potential, HSE06's valence-band top lies 0.25 eV below r²SCAN+rVV10's, and its conduction-band bottom 0.15 eV above r²SCAN+rVV10's, whose gap is 1.17 eV with the supercell's settings. Unless it is said below, a deep level stays put while those edges move, so its depth changes by that edge's shift.", "With r²SCAN+rVV10, VASP also relaxed the states that are stable or nearly so in a larger supercell, of 128 atoms whose images lie 18.4 Å apart, and corrected them likewise. That changed their energies by +0.05 eV at +3, +0.12 eV at +2, +0.06 eV at +1, +0.17 eV at 0 and +0.13 eV at −1. In that cell they and the perfect crystal were last relaxed with four k-points in place of one, which by itself changed their energies by up to 0.09 eV. The results include those changes, while the structures and the relaxation that follows a capture are the first cell's. Any other charge takes the change of the nearest one that was repeated. Counting from the valence-band top, the first cell alone gave (+2/+1) at 0.09 eV; (+1/0) at 0.74 eV; (0/−1) at 1.15 eV. A still larger cell might move (+1/0) and the formation energy by up to as much again, either way.", "At a charge of −1, it has 3 Cd at 2.46 to 2.56 Å and 1 Te at 2.59 Å, and one Te atom has moved 1.6 Å away from it. At a charge of 0, with one unpaired electron and 73% of the atoms' spin on one Te and one P, it has 1 Te at 2.47 Å and 3 Cd at 2.50 to 2.68 Å, and one Te atom has moved 1.5 Å away from it. At a charge of +1, it has 1 Cd at 2.47 Å and 2 Te at 2.54 to 2.57 Å, and one Cd atom has moved 1.1 Å away from it. At a charge of +2, with one unpaired electron and 57% of the atoms' spin on one P, it has 3 Te at 2.64 to 2.68 Å and 3 Cd at 2.99 Å.", "At a charge of +3 it or the atoms near it can rearrange, but the best such structure that was found misses being stable by 0.05 eV where it comes nearest: it has 4 Te at 2.58 to 2.79 Å.", "At a charge of 0 the defect can capture a hole from the valence-band top, which frees 0.85 eV. The atoms then rearrange, by 25.4 amu^½ Å in mass-weighted distance. An atom moves by 1.5 Å or more, even to the nearest copy of the final structure. Any error in HSE06's gap passes into these energies. With the atoms held, the captured hole's level lies near its band as the supercell's own run has that, which needn't be at the edge from which these energies count. So it may be mixed with that band's states, which would weaken the forces, and the relaxation energy, the phonons' energy, the Huang–Rhys factor, the barrier and any emission aren't settled. One pair of parabolas doesn't describe so long a move, so the phonons' energy, the Huang–Rhys factor and the barrier can't be trusted. In our tests of an earlier version of this method in GaN, emission peaks were 0.15 to 0.9 eV too low, or 4 to 26% of its gap. This capture's relaxation rests on one k-point in the first supercell, and has no usable check on more. ", "That near the valence-band top, and at so high a charge, (+2/+1) may not lie in the gap at all, given the error of the correction for the cell's size.", "With the Fermi level at the valence-band top, the formation energy is 7.10 eV at a charge of −2 and 9.64 eV at −3. By these runs those charges are never stable, and in a larger cell the defect may not keep them.", "The level (+2/+1) lies inside r²SCAN's own valence band, and would leave the gap if it moved with that edge to HSE06's.", "The chemical potentials rest on energies at 0 K in r²SCAN+rVV10, by our DFT code, of the elements, the host and any competing phases, each relaxed within its symmetry and searched for lower magnetic states in small cells. Those phases were picked from lists of known and predicted crystals by earlier calculations and learned potentials' estimates, so one may have been missed. Unmeasured cells that seem to be only the host with a little of the guest weren't counted."], "on HSE06": ["Our DFT code then relaxed the perfect cell and seven of the defect's structures in HSE06, on the same lattice but without dispersion forces. The perfect cell's atoms hardly moved. The valence-band top is the perfect cell's highest level, moved by HSE06's step from its k-point to the true top, and the gap of 1.6 eV is HSE06's by our DFT code.", "At each structure's end our DFT code searched for a lower electronic state, with the net spin free. The atoms were held in that search, so it can miss a state that is lower only once they have moved. For the states that count it found none more than 0.03 eV lower.", "With r²SCAN+rVV10, VASP also relaxed the states that are stable or nearly so in a larger supercell, of 128 atoms whose images lie 18.4 Å apart, and corrected them likewise. That changed their energies by +0.05 eV at +3, +0.12 eV at +2, +0.06 eV at +1, +0.17 eV at 0 and +0.13 eV at −1. In that cell they and the perfect crystal were last relaxed with four k-points in place of one, which by itself changed their energies by up to 0.09 eV. HSE06 wasn't run in that cell, and its energies at those charges are given the same changes. A still larger cell might move a level by up to as much again, either way. Any other charge takes the change of the nearest one that was repeated.", "As the Fermi level rises through the gap, the defect's charge goes from +3 to +1, then 0, then −1. (+3/+1) lies 0.00 eV above the valence-band top and 1.57 eV below the conduction-band bottom. It takes more than one electron at once, but there the charge +2 lies 0.05 eV higher, so near that a negative U isn't shown. (+1/0) lies 0.91 eV above the valence-band top and 0.66 eV below the conduction-band bottom. (0/−1) lies 1.10 eV above the valence-band top and 0.48 eV below the conduction-band bottom.", "Counting from the valence-band top, the study from r²SCAN+rVV10's energies, in the same gap, has (+2/+1) at 0.03 eV; (+1/0) at 0.85 eV; (0/−1) at 1.11 eV.", "At a charge of −1, it has 3 Cd at 2.46 to 2.55 Å and 1 Te at 2.55 Å, and one Te atom has moved 1.7 Å away from it, and two Te have formed a bond of 3.29 Å. At a charge of 0, with one unpaired electron and 69% of the atoms' spin on one Te and one P, it has 1 Te at 2.45 Å and 3 Cd at 2.51 to 2.69 Å, and one Te atom has moved 1.5 Å away from it. At a charge of +1, it has 1 Cd at 2.47 Å and 2 Te at 2.52 to 2.55 Å, and one Cd atom has moved 1.1 Å away from it. At a charge of +3, it has 4 Te at 2.55 to 2.76 Å.", "The defect's own relaxation in HSE06 gained 0.02 eV at +3, 0.01 eV at +2, 0.01 eV at +1, 0.01 eV at 0, 0.03 eV at −1, 0.01 eV at −2 and 0.01 eV at −3.", "At a charge of 0 the defect can capture a hole from the valence-band top, which frees 0.91 eV. The atoms then rearrange, by 25.5 amu^½ Å in mass-weighted distance, and give 0.83 eV to phonons, so the emission peaks at 0.08 eV. Of that relaxation, 0.08 eV is the correction for the cell's size, mostly for the ions' polarisation beyond it. The motion and its forces are only those within the cell. An atom moves by 1.5 Å or more, even to the nearest copy of the final structure. Any error in HSE06's gap passes into these energies. So this capture's relaxation probably includes a step from one well to another, which one pair of parabolas doesn't describe, and no phonon energy, Huang–Rhys factor, barrier or width is given. By these energies so much of what the capture frees goes to phonons that it would hardly give light, so its peak is only for information. This hybrid's light, as it's calculated here, wasn't checked against measurement. This capture's relaxation rests on one k-point in the first supercell, and has no usable check on more. ", "That near the valence-band top, and at so high a charge, (+3/+1) may not lie in the gap at all, given the error of the correction for the cell's size. The search stops at a charge of +3, though the defect may have more electrons to lose. So a level may be missing where the Fermi level is low.", "The charge 0 is stable by only 0.10 eV, which is within this method's error, so it may not be stable at all.", "The search can miss holes that are trapped on separate anions, and the hybrid was given a further start for them only where its notes say so, on one choice of atoms. So a state with several holes may lie lower than any here, by some tenths of an eV or more, which would move or add levels on the valence band's side."], "on DD-RSH-CAM": ["Our DFT code then relaxed the perfect cell and seven of the defect's structures in DD-RSH-CAM, on the same lattice but without dispersion forces. The perfect cell's atoms hardly moved. The valence-band top is the perfect cell's highest level, moved by DD-RSH-CAM's step from its k-point to the true top, and the gap of 2.0 eV is DD-RSH-CAM's by our DFT code. DD-RSH-CAM's share of exact exchange falls from 100% at short range to 13% at long range, which is the inverse of the crystal's electronic permittivity, and is half way between at 0.4 Å.", "At each structure's end our DFT code searched for a lower electronic state, with the net spin free. The atoms were held in that search, so it can miss a state that is lower only once they have moved. For the states that count it found none more than 0.03 eV lower.", "With r²SCAN+rVV10, VASP also relaxed the states that are stable or nearly so in a larger supercell, of 128 atoms whose images lie 18.4 Å apart, and corrected them likewise. That changed their energies by +0.05 eV at +3, +0.12 eV at +2, +0.06 eV at +1, +0.17 eV at 0 and +0.13 eV at −1. In that cell they and the perfect crystal were last relaxed with four k-points in place of one, which by itself changed their energies by up to 0.09 eV. DD-RSH-CAM wasn't run in that cell, and its energies at those charges are given the same changes. A still larger cell might move a level by up to as much again, either way. Any other charge takes the change of the nearest one that was repeated.", "As the Fermi level rises through the gap, the defect's charge goes from +3 to +1, then 0, then −1. (+3/+1) lies 0.17 eV above the valence-band top and 1.79 eV below the conduction-band bottom. It takes more than one electron at once, but there the charge +2 lies 0.02 eV higher, so near that a negative U isn't shown. (+1/0) lies 1.11 eV above the valence-band top and 0.85 eV below the conduction-band bottom. (0/−1) lies 1.28 eV above the valence-band top and 0.68 eV below the conduction-band bottom.", "Counting from the valence-band top, the study from r²SCAN+rVV10's energies, in HSE06's gap of 1.6 eV, has (+2/+1) at 0.03 eV; (+1/0) at 0.85 eV; (0/−1) at 1.11 eV. That puts (+2/+1) 1.55 eV, (+1/0) 0.72 eV and (0/−1) 0.46 eV below HSE06's conduction-band bottom.", "At a charge of −1, it has 3 Cd at 2.47 to 2.56 Å and 1 Te at 2.55 Å, and one Te atom has moved 1.6 Å away from it, and two Te have formed a bond of 3.31 Å. At a charge of 0, with one unpaired electron and 70% of the atoms' spin on one Te and one P, it has 1 Te at 2.45 Å and 3 Cd at 2.52 to 2.69 Å, and one Te atom has moved 1.5 Å away from it. At a charge of +1, it has 1 Cd at 2.48 Å and 2 Te at 2.51 to 2.54 Å, and one Cd atom has moved 1.1 Å away from it. At a charge of +3, it has 4 Te at 2.54 to 2.75 Å.", "The defect's own relaxation in DD-RSH-CAM gained 0.02 eV at +3, 0.02 eV at +2, 0.01 eV at +1, 0.02 eV at 0, 0.03 eV at −1, 0.01 eV at −2 and 0.00 eV at −3.", "At a charge of 0 the defect can capture a hole from the valence-band top, which frees 1.11 eV. The atoms then rearrange, by 25.6 amu^½ Å in mass-weighted distance, and give 0.89 eV to phonons, so the emission peaks at 0.22 eV. Of that relaxation, 0.08 eV is the correction for the cell's size, mostly for the ions' polarisation beyond it. The motion and its forces are only those within the cell. An atom moves by 1.5 Å or more, even to the nearest copy of the final structure. Any error in DD-RSH-CAM's gap passes into these energies. So this capture's relaxation probably includes a step from one well to another, which one pair of parabolas doesn't describe, and no phonon energy, Huang–Rhys factor, barrier or width is given. By these energies so much of what the capture frees goes to phonons that it would hardly give light, so its peak is only for information. This hybrid's light, as it's calculated here, wasn't checked against measurement. This capture's relaxation rests on one k-point in the first supercell, and has no usable check on more. ", "That near the valence-band top, and at so high a charge, (+3/+1) may not lie in the gap at all, given the error of the correction for the cell's size. The search stops at a charge of +3, though the defect may have more electrons to lose. So a level may be missing where the Fermi level is low.", "The charge 0 is stable by only 0.08 eV, which is within this method's error, so it may not be stable at all.", "The search can miss holes that are trapped on separate anions, and the hybrid was given a further start for them only where its notes say so, on one choice of atoms. So a state with several holes may lie lower than any here, by some tenths of an eV or more, which would move or add levels on the valence band's side."]}, "run_times": ["HSE06 single point, with a search for lower states, in our DFT code, 2 runs (54 to 55 atoms): 244 to 442 s each on 8 vCPUs (AMD EPYC, Intel Xeon).", "HSE06 relaxation, with a search for lower states, in our DFT code, 9 runs (54 to 55 atoms): 151 to 1,105 s each on 8 vCPUs (AMD EPYC, Intel Xeon).", "HSE06 band edges of the host in our DFT code (2 atoms): 4 s on 16 vCPUs (AMD EPYC).", "DD-RSH-CAM single point, with a search for lower states, in our DFT code, 2 runs (54 to 55 atoms): 483 to 529 s each on 8 vCPUs (AMD EPYC, Intel Xeon).", "DD-RSH-CAM relaxation, with a search for lower states, in our DFT code, 9 runs (54 to 55 atoms): 184 to 1,851 s each on 8 vCPUs (AMD EPYC, Intel Xeon).", "DD-RSH-CAM band edges of the host in our DFT code (2 atoms): 7 s on 16 vCPUs (AMD EPYC).", "HSE06 single point of a reference in our DFT code (4 atoms): 9 s on 8 vCPUs (AMD EPYC).", "r²SCAN+rVV10 single point, with a search for lower states, in our DFT code, 5 runs (54 to 55 atoms): 54 to 92 s each on 8 vCPUs (AMD EPYC).", "r²SCAN+rVV10 single point of a reference in our DFT code (4 atoms): 6 s on 8 vCPUs (Intel Xeon).", "G₀W₀ of the host in our DFT code (2 atoms): 11 s on 16 vCPUs (AMD EPYC).", "G₀W₀ of a doped supercell in our DFT code, 2 runs (55 atoms): 159 to 526 s each on 16 vCPUs (AMD EPYC)."]}